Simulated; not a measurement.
{"formula": "NaLa2GaS5", "space_group": "Cmc2_1", "property": "band gap", "method": {"name": "HSE06, without phonons or spin–orbit coupling, but for the values that name the coupling", "program": "dft", "known_error": "In our tests on 150 semiconductors to which it gave 1 to 4 eV, HSE06 missed the measured gap by 0.3 eV on average, and was up to about 1 eV too narrow in ionic ones."}, "notes": ["Coordinates of k are in the reciprocal axes of the conventional cell."], "values": {"band_gap_eV": 2.16, "gap_type": "indirect", "valence_top_at": "Γ", "conduction_bottom_at": "zone-boundary point k = (0, 1, 0)", "least_direct_gap_eV": 2.28, "least_direct_gap_at": "Γ", "band_gap_with_spin_orbit_eV": 2.15}, "structure": {"cell": {"a": 3.956, "b": 17.425, "c": 11.784}, "sites": [["Na", "4a", 0, 0.2056, 0], ["La", "4a", 0, 0.1197, 0.3342], ["La", "4a", 0, 0.1343, 0.7048], ["Ga", "4a", 0, 0.4413, 0.5749], ["S", "4a", 0, 0.04, 0.971], ["S", "4a", 0, 0.2906, 0.3339], ["S", "4a", 0, 0.3239, 0.6625], ["S", "4a", 0, 0.3602, 0.0133], ["S", "4a", 0, 0.4949, 0.2434]], "relaxed_in": "r²SCAN", "starting_structure": "a calculated one from the Alexandria database"}, "ground_state": {"method": "r²SCAN", "program": "dft", "energy_above_hull_meV_per_atom": 27, "band_gap_eV": 1.66, "magnetic_order": "none"}, "notes_on_the_results": {"notes": ["The gap with spin–orbit coupling is HSE06's, less the 0.01 eV that the coupling takes from the gap in r²SCAN on this structure."]}, "run_times": {"this_property": ["HSE06 single point with band energies (18 atoms, 24 k-points, bands at 2 k-points): 51 s on 16 vCPUs (Intel Xeon).", "r²SCAN+SOC single point with band energies (18 atoms, 24 k-points, with a search for the band edges over many further k-points): 50 s on 16 vCPUs (AMD EPYC).", "Together these used 27 vCPU-minutes.", "Of these, the runs added for a study of the band edges with spin–orbit coupling (methods run: r²SCAN+SOC) used 13 vCPU-minutes.", "A calculation may also rest on runs that weren't added for it."]}}